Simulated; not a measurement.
{"formula": "LiEuPS4", "space_group": "I4_1/acd", "property": "a calculation that gave no result", "of": {"calculation": "magnetocrystalline anisotropy", "settings": {"functional": "r2SCAN", "self-consistent": true}}, "method": {"name": "magnetocrystalline anisotropy, for the crystal as relaxed in r²SCAN", "program": "dft"}, "notes": ["The remaining notes are on the crystal's structure and ground state.", "r²SCAN can make the volume of a compound of divalent Eu 5% too small.", "r²SCAN puts europium's filled 4f states too high, so the real gap may be much wider than r²SCAN's.", "r²SCAN can choose the wrong magnetic order, or give one to a crystal that really has none."], "caution": "The crystal's structure or ground state is in some doubt; see the notes after the results.", "structure": {"origin_choice": 2, "cell": {"a": 11.451, "c": 19.928}, "sites": [["Li", "16e", 0.2168, 0, 0.25], ["Eu", "8a", 0, 0.25, 0.375], ["Eu", "8b", 0, 0.25, 0.125], ["P", "16e", 0.4658, 0, 0.25], ["S", "32g", 0.0669, 0.0027, 0.3347], ["S", "32g", 0.101, 0.1162, 0.5025]], "relaxed_in": "r²SCAN", "starting_structure": "a measured one from the Crystallography Open Database"}, "ground_state": {"method": "r²SCAN", "program": "dft", "energy_above_hull_meV_per_atom": 0, "magnetic_order": "ferromagnetic", "kind_of_order_is_decided_in_this_method": false}, "notes_on_the_results": {"notes": ["The anisotropy is not settled, since the spins' response to spin–orbit coupling comes out unstable. An unstable response may be the method's fault, or the calculated collinear order may be no minimum.", "The remaining notes are on the crystal's structure and ground state.", "The magnetic order is undecided, since the lowest states are too close to rank with confidence."]}, "run_times": {"this_calculation": ["r²SCAN single point with force-theorem magnetic anisotropy, stopped by an error, 3 runs (56 atoms, 16 k-points, spin-polarised): 4.7 to 8.5 min each on 16 vCPUs, summing to 21 min."]}}